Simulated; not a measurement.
{"formula": "Co2N", "space_group": "Pnnm", "property": "plasma frequency and Fermi velocity", "method": {"name": "r²SCAN", "program": "The DFT code and BoltzTraP2 26.3.1", "known_error": "In our tests on 28 metals, its plasma frequencies missed the measured ones by 13% in the median and were mostly too high, most of all in the magnets Fe and FeSn, at 1.7 and 2.6 times the measured."}, "notes": ["BoltzTraP2 interpolated the bands from 828 irreducible k-points. The sums over the Fermi surface are at 300 K, without spin–orbit coupling. The plasma frequency is Drude's, unscreened. All electrons are taken to have one mean free path λ, which isn't calculated. Correlations that make electrons heavier are left out.", "These are the figures of the magnetic order that is given, and can change much with that order.", "The remaining notes are on the crystal's structure and ground state.", "r²SCAN can give a metal moments that are too large, or that the real one lacks, and can choose the wrong order.", "r²SCAN puts the magnetic metals Cr, Fe and Co too low in energy beside many of their compounds, so this crystal's energy above the hull may be too high."], "caution": "Some of these results are doubtful; see the notes after them.", "values": {"plasma_frequency_eV": 0.72, "rms_fermi_velocity_1e5_m_per_s": 0.95, "resistivity_times_mean_free_path_1e-16_ohm_m2": 97.3, "lowest_plasma_frequency_eV": 0.66, "highest_plasma_frequency_eV": 0.82, "resistivity_times_mean_free_path_along_best_axis_1e-16_ohm_m2": 77.8, "resistivity_times_mean_free_path_along_worst_axis_1e-16_ohm_m2": 117}, "structure": {"cell": {"a": 4.297, "b": 4.576, "c": 2.796}, "sites": [["Co", "4g", 0.2603, 0.3274, 0], ["N", "2a", 0, 0, 0]], "relaxed_in": "r²SCAN", "starting_structure": "a measured one from the Crystallography Open Database"}, "ground_state": {"method": "r²SCAN", "program": "dft", "energy_above_hull_meV_per_atom": 197, "magnetic_order": "antiferromagnetic"}, "notes_on_the_results": {"notes": ["The plasma frequency is 0.82 eV along c, 0.68 along a and 0.66 along b, with a root mean square of 0.72.", "The resistivity times λ is 77.8 × 10⁻¹⁶ Ω m² along c, 106 along a and 117 along b, with a harmonic mean of 97.3.", "In this method it has few carriers, whose number rests on a slight overlap of the bands, so these figures are only rough.", "The remaining notes are on the crystal's structure and ground state.", "In its magnetic order, a distortion shifts atoms by up to 0.01 Å, which is averaged out in the structure that is given."]}, "run_times": {"this_property": ["r²SCAN single point with band energies, 6 runs (12 atoms, 864 k-points, spin-polarised): from 51 s to 1.7 min (both of those: bands at 320 k-points) on 16 vCPUs, summing to 7.2 min.", "BoltzTraP2, band interpolation and Boltzmann transport, 3 runs (12 atoms, 16 bands): from 7 s (125 irreducible k-points) to 11 s (828 irreducible k-points) on 4 vCPUs (Intel Xeon), summing to 27 s.", "Together these used 1.9 vCPU-hours."]}}